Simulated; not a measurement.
{"formula": "MoMnAl", "space_group": "I4mm", "property": "magnetic ground state among collinear orders", "method": {"name": "r²SCAN", "program": "dft", "known_error": "On metals of V to Ni other than oxides and halides in our tests, it told rightly whether a magnet has a net moment or is an antiferromagnet in 82 of 96, made strong magnets' net moments 14% too large on average, and gave moments to 13 of 22 that have no magnetic order. Its competing phases and elements may have used any of our builds. Put on one zero, their energies agreed within 0.13 meV per atom in nine of ten, but about one magnetic run in fifty ended in another state."}, "notes": ["The moments are spins alone, and a site's is that within a sphere whose radius is about 0.4 of its atom's shortest bond.", "Plain r²SCAN's moments in the antiferromagnetic metals that we tested were about right where the measured ones are large, but 1 to 2 μB too high where those are about 2 μB or less. Plain r²SCAN also gives moments, small or large, to many metals that have no magnetic order.", "r²SCAN's large moments on Mn made several metals' volumes over 5% too large in our tests."], "caution": "Some of these results are doubtful; see the notes after them.", "structure": {"cell": {"a": 3.162, "c": 8.673}, "sites": [["Mo", "2a", 0, 0, 0], ["Mn", "2a", 0, 0, 0.3437], ["Al", "2a", 0, 0, 0.6747]], "relaxed_in": "r²SCAN", "starting_structure": "a calculated one from the Alexandria database"}, "values": {"magnetic_order": "antiferromagnetic", "kind_of_order_is_decided_in_this_method": true, "net_moment_μB_per_formula_unit": 0.0, "site_moments_μB": {"Mo": [0.77, -0.77], "Mn": [3.04, -3.04], "Al": [0.04, -0.04]}, "list_of_orders": [{"order": "the ground state's order (spins opposed in none of the Mn–Mn pairs at 3.16 Å and all at 4.88 Å)", "energy_meV_per_magnetic_atom": -56}, {"order": "parallel spins on Mn with Mo opposed", "energy_meV_per_magnetic_atom": 0}, {"order": "spins opposed in half of the Mn–Mn pairs at 3.16 Å and half at 4.88 Å", "energy_meV_per_magnetic_atom": 96}, {"order": "spins opposed in all of the Mn–Mn pairs at 3.16 Å and half at 4.88 Å", "energy_meV_per_magnetic_atom": 150}]}, "ground_state": {"method": "r²SCAN", "program": "dft", "energy_above_hull_meV_per_atom": 134}, "notes_on_the_results": {"notes": ["By their coarse meshes of k-points, the list's energies can be several meV off.", "Spins are parallel out to 4.47 Å, and opposed in all of the Mn–Mn pairs at 4.88 Å and in none at 6.32 Å. The spins form alternating (001) layers, 4.3 Å apart.", "This is the lowest state found from 16 collinear starts. The list's distances and energies, per Mn, are from rougher runs with fewer k-points, on one structure close to the final one. With the two compared states relaxed and with the full k-points, this state lies 46 meV per Mn below the state whose large Mn spins are parallel."]}}